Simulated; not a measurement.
{"formula": "CoRhZnGe", "space_group": "F-43m", "property": "magnetic moments under pressure", "method": {"name": "r²SCAN, from cells of slightly less and more volume with the shape and atoms relaxed, at 0 K", "program": "dft", "known_error": "In our tests of r²SCAN on three strongly magnetic metals, the net moment's fall with pressure was within 12% of the measured one in two of them, but three times too small in YFe₂, and in 29 crystals whose d ln m/d ln V was 1 or more, another meta-GGA found no magnetic order in half, and typically differed by a factor of two in the rest."}, "notes": ["The remaining notes are on the crystal's structure and ground state.", "r²SCAN puts the magnetic metals Cr, Fe and Co too low in energy beside many of their compounds, so one that has been made can seem unstable, most of all where that element is among its competing phases.", "r²SCAN can give a metal moments that are too large, or that the real one lacks, and can choose the wrong order."], "structure": {"cell": {"a": 5.879}, "sites": [["Co", "4a", 0, 0, 0], ["Rh", "4b", 0.5, 0.5, 0.5], ["Zn", "4c", 0.25, 0.25, 0.25], ["Ge", "4d", 0.75, 0.75, 0.75]], "relaxed_in": "r²SCAN", "starting_structure": "a calculated one from the Open Quantum Materials Database"}, "values": {"log_moment_slope_with_log_volume": 1.7, "hydrostatic_bulk_modulus_GPa": 183}, "ground_state": {"method": "r²SCAN", "program": "dft", "energy_above_hull_meV_per_atom": 74, "magnetic_order": "antiferromagnetic"}, "notes_on_the_results": {"notes": ["With 2% less and more volume (steps of 0.02 in ln V), and the shape and atoms relaxed, in the same magnetic order, the pressure changes by +3.84 and −3.46 GPa, which is a bulk modulus of 183 GPa.", "The integral of the spin density's size, which is 0.41 μB per atom, changes by −3.44% when squeezed and by +3.37% when stretched, so d ln m/d ln V is 1.70."]}, "run_times": {"this_property": ["r²SCAN relaxation in a fixed cell, 5 runs (8 atoms, 864 k-points, spin-polarised, 1 step): 17 to 23 s each on 16 vCPUs (Intel Xeon), summing to 1.7 min."]}}